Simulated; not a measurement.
{"formula": "NiFeCl6", "space_group": "C2/m", "property": "refractive index and optical absorption", "method": {"name": "r²SCAN+U+rVV10 by independent particles, moved to HSE06's gap, without excitons, local fields, phonons or spin–orbit coupling", "program": "dft", "known_error": "We have no test on magnets, and in our tests on 54 other crystals with direct gaps over 1.2 eV, it missed the refractive index measured below the gap by 3% on average."}, "notes": ["HSE06 can hold up moments and open a false gap in a compound that is really a metal, as many with one d electron or a mixed valence are.", "The onsets share the error of HSE06's gap. In our tests on 44 magnetic insulators of 3d metals, HSE06 missed the measured gap, mostly an edge of absorption, by 0.7 eV on average, and was usually too wide.", "The remaining notes are on the crystal's structure and ground state.", "In our tests on five chlorides and bromides, the gap in r²SCAN with a U was up to 1.5 eV too narrow.", "r²SCAN+U+rVV10 can choose the wrong magnetic order, or give one to a crystal that really has none."], "caution": "Some of these results are doubtful; see the notes after them.", "structure": {"cell": {"a": 5.946, "b": 10.876, "c": 5.997, "beta": 111.3}, "sites": [["Ni", "2a", 0, 0, 0], ["Fe", "2d", 0, 0.5, 0.5], ["Cl", "4i", 0.3059, 0, 0.8057], ["Cl", "8j", 0.2265, 0.1487, 0.2746]], "relaxed_in": "r²SCAN+U+rVV10 (U = 2.4 eV on Ni and 2.5 eV on Fe)", "starting_structure": "a calculated one from the Alexandria database"}, "values": {"refractive_index_at_long_wavelengths": 2.16, "electronic_permittivity": 4.65, "refractive_index_at_589_nm": 2.48, "refractive_index_at_589_nm_by_polarisation": {"along b": 2.06, "at 22° from a": 2.33, "at 44° from c": 2.98}, "birefringence_at_long_wavelengths": 0.375, "birefringence_at_589_nm": 0.919, "abbe_number": null, "onset_of_direct_absorption_at_1_per_μm_eV": 1.78, "onset_above_band_gap_eV": 0.71, "onset_of_direct_absorption_at_10_per_μm_eV": 2.35, "direct_absorption_at_589_nm_per_μm": 5.0, "efficiency_of_an_ideal_solar_cell_0.5_μm_thick_by_direct_absorption_percent": 14.0}, "ground_state": {"method": "r²SCAN+U+rVV10", "program": "dft", "energy_above_hull_meV_per_atom": 137, "magnetic_order": "ferrimagnetic", "kind_of_order_is_decided_in_this_method": false}, "notes_on_the_results": {"notes": ["Every transition is moved up by 0.94 eV, which makes the least direct gap 1.74 eV, as in HSE06. The band gap in HSE06 is 1.06 eV, and without a phonon or the flip of a spin nothing is absorbed between the two.", "The transition across r²SCAN+U+rVV10's least direct gap, at Γ, is forbidden or nearly so: its Kane energy 2|p|²/m is under 0.01 eV. No transition at that point up to 3.0 eV higher has a mean Kane energy of 1 eV.", "Some polarisation reaches 1 per μm at 1.76 eV, and at 1.85 eV all of them do, a spread of 0.10 eV. The first polarisation lies along b and the last at 19° from c, 90° apart.", "Up to 9 eV, the mean ε₂, smoothed by 0.1 eV, has peaks of 2.7 at 2.4 eV, 4.5 at 3.7 eV and 4.1 at 4.7 eV.", "Light of 589 nm lies above the direct gap, so the index there is the real part of a complex one, which we haven't tested and which can change fast with the wavelength. The mean index doesn't rise from 656 nm to 486, where it is 2.45 and 1.93, so it has no Abbe number.", "Sunlight (AM1.5G) offers 45.2 mA/cm² above the band gap of 1.06 eV, of which a film 500 nm thick on a mirror, with no reflection at its front, absorbs 20.4 by direct transitions. With only the radiative loss of a perfect absorber with that gap, a film's efficiency would be 14.0%. That is as uncertain as the absorption near the edge.", "The shift exceeds the gap that it corrects, so the strength of the absorption near the edge is uncertain. Where that absorption is strong, the index is uncertain too, even at long wavelengths. In a magnet one shift for all transitions is crude, and those within an ion's own shell, which colour many such crystals, are missing. Local fields would lower the index and the absorption most for light polarised perpendicular to its layers. In our tests on four layered semiconductors, that index less the one within the layers was 0.2 to 0.6 too high, so a large birefringence may be half the real one, and a small one many times too small or of the wrong sign.", "The remaining notes are on the crystal's structure and ground state.", "The crystal's relaxation moved far from the starting structure.", "The magnetic order is undecided, since the lowest states are too close to rank with confidence.", "The gap depends on the order: in r²SCAN+U+rVV10 and on the same k-points, another state, with opposed spins and no net moment, has a gap that is 0.25 eV wider."]}, "run_times": {"this_property": ["HSE06 single point with band energies (8 atoms, 36 k-points, bands at 5 k-points, spin-polarised): 23 s on 16 vCPUs (Intel Xeon).", "r²SCAN+U+rVV10 single point with independent-particle optics (8 atoms, 240 k-points, 120-point k-mesh for the optics, 84 bands, k·p interpolation between the k-points, spin-polarised): 88 s on 16 vCPUs (Intel Xeon).", "r²SCAN+U+rVV10 single point with independent-particle optics (8 atoms, 240 k-points, 1 k-point for the optics, 23 empty bands, spin-polarised): 42 s on 16 vCPUs (Intel Xeon).", "Together these used 41 vCPU-minutes."]}}